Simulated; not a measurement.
{"material": "amorphous SiO₂/largely crystalline HfO₂ with an oxide layer of 75% Ba and 25% Po", "family": "dipole layers between amorphous silica and largely crystalline hafnia", "design": {"dopant": "Ba", "codopant": "Po", "share": 25}, "added_cations_1e14_per_cm2": {"Ba": 5.44, "Po": 1.81}, "method": "Learned potentials made this structure. NEP89 quenched the two films, and PET-MAD relaxed them, and then, with every mass set to 25 u, melted the middle of the stack at 5000 K, held it at 3200 K for 4.5 ps, cooled it to 1400 K in 9 ps and then to 100 K, and relaxed it. r²SCAN at 500 eV (PAW, Γ point, dipole correction) then relaxed it for up to 12 steps, towards 0.12 eV/Å. Atoms tagged 0 stayed where the potentials put them, and those tagged 2 moved as one body. The undoped stacks' and crystalline oxides' values were calculated beforehand in the DFT code, with the same PAW files. A threshold shift is the vacuum step of a blank, which is the same stack with a layer of HfO₂, less this stack's.", "check_against_measurements": "This method missed its check: for six elements, differences between mean shifts were 0.32 V off, where 0.25 was allowed and predicting no change gives 0.44. That supports a large change's direction, and not its size. The other quantities are unchecked. No measured shift was compared for Ba. No measured shift was compared for Po.", "limits": "There is no silicon channel, gate metal or fixed charge, and the layer was put at the interface by hand. The potentials have no explicit long-range electrostatics. PET-MAD's energies favour large dipoles more than r²SCAN's do, so it probably exaggerates differences between layers. The slab's free faces can set its gap. The melt's height is fixed by an assumed volume for each oxide, which the added thickness mostly repeats.", "note": "This is one small glass. Its step scatters from glass to glass by 0.6 to 1.2 V, depending on the layer, so only the mean of many is a prediction. A state's shares are as the DFT code divides it among the atoms, and another division would give other shares.", "zero_of_the_shifts": "The blank only adds HfO₂ to HfO₂, which should shift nothing, yet its vacuum step lies 0.26 ± 0.05 V from that of the stack with no layer, for an unknown cause. So the zero of these shifts is unsure by about that much, and those from the blank were mostly more negative than the measured ones.", "threshold_shift_of_all_cells_V": {"mean": -1.208, "standard_error": 0.083, "cells": 128, "mean_from_the_stack_with_no_layer": -0.944}, "r2SCAN": {"vacuum_step_hafnia_less_silica_eV": -1.117, "slab_gap_eV": 4.131, "highest_filled_state_shares": {"O": 0.94, "Si": 0.0, "Hf": 0.03, "Ba": 0.02, "Po": 0.01}, "lowest_empty_state_shares": {"O": 0.48, "Si": 0.02, "Hf": 0.09, "Ba": 0.06, "Po": 0.34}, "threshold_shift_V": -0.383, "largest_force_left_eV_per_angstrom": 0.083, "dopants": {"Ba": {"effective_coordination_number": 5.79, "oxygen_bond_angstrom": 2.712, "share_of_its_oxygens_on_Si": 0.32, "share_of_its_oxygens_on_Hf": 0.64}, "Po": {"effective_coordination_number": 3.99, "oxygen_bond_angstrom": 2.105, "share_of_its_oxygens_on_Si": 0.44, "share_of_its_oxygens_on_Hf": 0.44}}, "Si_O_Si_bridges": 44, "oxygens_on_one_Si": 8, "O_O_bonds": 0}, "structure_from_the_learned_potentials": {"cell_angstrom": [10.5, 10.5, 30.0], "elements": "O Si O O O O Si O O O Si O O O Si O O Si O Si O Si O O O Si O Si Si O Si Si O O O O Si O O O O O Si O O O O O Si Si Si Si O O O O O O O O Si O O Si Si Si O O Si O Si O O Hf O Hf Hf Hf Hf O Hf O Hf Hf O O Hf O Hf O Hf O Hf O O Hf O O O Hf O Hf O O O O O O O O O O Hf O O O O O O O O O O O Hf Hf Hf O Hf O O Hf O O O O Hf O Hf O Hf O O O Ba Ba O O Ba O O O Po Ba Ba O Ba O O Po O O", "tags": "010100001001101001000101011101000010001111011110110101011011111010010011112211221221121212112222111112212221122121222111122212211112121112222121111111111111111111", "positions_angstrom": [[2.121, 7.28, 5.435], [6.686, 9.672, 9.749], [10.264, 1.556, 8.17], [4.585, 3.612, 12.977], [2.691, 8.242, 7.924], [8.355, 8.876, 6.99], [4.831, 10.38, 6.319], [0.05, 10.174, 6.209], [5.307, 2.124, 10.879], [6.27, 8.581, 8.557], [0.687, 0.964, 6.946], [3.301, 9.132, 12.155], [1.492, 2.508, 10.078], [10.127, 7.461, 5.806], [0.133, 7.314, 11.218], [0.096, 8.623, 8.222], [5.405, 4.219, 6.585], [5.014, 6.453, 10.122], [1.073, 3.748, 7.775], [0.381, 2.865, 8.929], [3.674, 9.359, 5.74], [8.335, 3.734, 10.447], [3.021, 3.514, 5.912], [10.331, 8.864, 11.717], [0.8, 4.905, 5.451], [4.596, 2.114, 12.339], [9.656, 3.747, 15.211], [5.901, 1.238, 14.878], [0.868, 6.426, 6.019], [4.283, 5.498, 11.182], [1.425, 3.586, 6.2], [3.498, 0.993, 8.541], [4.831, 1.484, 5.845], [4.603, 10.494, 7.911], [6.85, 0.723, 9.219], [6.742, 6.724, 6.828], [9.913, 8.779, 6.76], [4.023, 2.496, 8.143], [3.286, 0.128, 9.936], [2.194, 4.178, 12.087], [7.995, 2.28, 11.199], [8.084, 4.934, 11.522], [6.857, 8.356, 7.071], [4.124, 7.806, 10.016], [0.298, 6.418, 12.533], [9.76, 3.753, 9.716], [6.49, 6.834, 10.707], [1.055, 6.288, 7.637], [3.616, 4.888, 12.516], [7.96, 6.567, 11.292], [1.317, 7.613, 8.527], [8.737, 9.184, 12.039], [0.813, 2.128, 5.796], [9.274, 6.861, 10.383], [2.126, 0.716, 7.689], [5.323, 1.072, 13.316], [3.029, 1.717, 12.132], [6.137, 9.443, 6.075], [7.117, 3.458, 9.361], [1.334, 7.308, 10.118], [3.949, 9.308, 10.718], [0.532, 2.077, 12.554], [3.555, 5.856, 13.772], [5.452, 5.758, 7.198], [6.72, 2.047, 10.122], [3.242, 7.932, 6.407], [4.287, 6.706, 6.591], [5.54, 9.69, 10.884], [4.372, 2.923, 6.6], [5.309, 5.519, 8.805], [1.743, 2.662, 11.697], [8.675, 10.281, 13.19], [2.84, 1.256, 19.539], [9.918, 2.539, 16.864], [2.64, 3.303, 22.544], [4.39, 4.717, 23.03], [4.148, 5.631, 19.081], [1.072, 0.258, 18.862], [4.39, 9.964, 23.043], [6.144, 5.829, 22.75], [9.598, 3.345, 20.45], [9.639, 3.299, 22.548], [0.89, 4.714, 23.03], [2.878, 8.453, 20.444], [2.336, 6.621, 19.777], [2.64, 0.577, 22.747], [9.492, 8.532, 20.407], [4.389, 8.59, 24.515], [1.96, 8.213, 16.775], [7.886, 3.342, 24.503], [6.196, 8.576, 20.427], [10.034, 1.195, 15.19], [9.641, 2.048, 24.132], [2.639, 8.551, 22.56], [4.386, 3.345, 24.501], [0.891, 9.962, 23.043], [6.522, 9.534, 18.691], [0.525, 1.934, 20.226], [1.06, 1.776, 17.5], [0.912, 5.562, 18.826], [4.305, 4.112, 20.838], [7.892, 4.715, 23.033], [0.889, 6.149, 24.561], [4.723, 7.241, 20.151], [4.39, 0.906, 24.56], [6.137, 3.304, 22.546], [6.137, 8.552, 22.56], [0.837, 4.5, 20.827], [8.068, 2.084, 20.56], [0.89, 0.905, 24.562], [0.893, 3.343, 24.501], [4.808, 2.058, 15.727], [2.64, 7.296, 24.139], [3.98, 6.38, 17.314], [7.895, 6.148, 24.563], [9.64, 0.572, 22.752], [6.142, 0.577, 22.749], [1.002, 9.429, 20.79], [9.868, 4.089, 18.459], [7.292, 2.1, 14.836], [2.617, 9.184, 18.608], [9.641, 5.827, 22.746], [9.638, 8.548, 22.558], [4.39, 6.15, 24.559], [6.253, 3.379, 20.358], [7.888, 9.962, 23.045], [6.14, 2.053, 24.13], [10.184, 7.061, 19.232], [2.417, 2.943, 20.361], [5.94, 1.762, 19.282], [2.587, 4.185, 18.739], [2.641, 2.053, 24.129], [4.423, 9.682, 20.95], [2.639, 5.829, 22.745], [0.656, 9.622, 17.164], [7.822, 9.858, 20.987], [7.675, 0.644, 19.234], [7.89, 0.903, 24.565], [9.642, 7.295, 24.139], [0.89, 8.59, 24.515], [6.142, 7.298, 24.141], [3.211, 9.112, 15.641], [7.885, 8.589, 24.517], [7.789, 7.416, 20.184], [8.734, 9.54, 15.912], [7.918, 6.037, 18.027], [8.058, 9.43, 10.573], [8.78, 6.796, 15.551], [4.936, 8.289, 13.97], [6.16, 10.24, 15.425], [1.132, 6.152, 16.888], [9.541, 10.08, 19.142], [0.014, 6.204, 14.752], [4.468, 0.324, 17.602], [3.574, 4.262, 15.853], [8.452, 1.508, 17.606], [1.51, 10.211, 13.608], [8.07, 7.688, 12.515], [5.932, 4.667, 18.832], [9.062, 2.248, 13.753], [7.924, 4.562, 20.879], [0.738, 8.078, 15.001]]}, "structure_after_r2SCAN": {"cell_angstrom": [10.5, 10.5, 30.0], "elements": "O Si O O O O Si O O O Si O O O Si O O Si O Si O Si O O O Si O Si Si O Si Si O O O O Si O O O O O Si O O O O O Si Si Si Si O O O O O O O O Si O O Si Si Si O O Si O Si O O Hf O Hf Hf Hf Hf O Hf O Hf Hf O O Hf O Hf O Hf O Hf O O Hf O O O Hf O Hf O O O O O O O O O O Hf O O O O O O O O O O O Hf Hf Hf O Hf O O Hf O O O O Hf O Hf O Hf O O O Ba Ba O O Ba O O O Po Ba Ba O Ba O O Po O O", "tags": "010100001001101001000101011101000010001111011110110101011011111010010011112211221221121212112222111112212221122121222111122212211112121112222121111111111111111111", "positions_angstrom": [[2.121, 7.28, 5.435], [6.711, 9.677, 9.708], [10.264, 1.556, 8.17], [4.661, 3.55, 12.857], [2.691, 8.242, 7.924], [8.355, 8.876, 6.99], [4.831, 10.38, 6.319], [0.05, 10.174, 6.209], [5.285, 2.126, 10.706], [6.27, 8.581, 8.557], [0.687, 0.964, 6.946], [3.372, 9.087, 12.133], [1.506, 2.47, 10.053], [10.127, 7.461, 5.806], [0.091, 7.202, 11.145], [0.096, 8.623, 8.222], [5.405, 4.219, 6.585], [4.967, 6.441, 10.11], [1.073, 3.748, 7.775], [0.381, 2.865, 8.929], [3.674, 9.359, 5.74], [8.324, 3.719, 10.391], [3.021, 3.514, 5.912], [10.332, 8.734, 11.714], [0.8, 4.905, 5.451], [4.669, 2.053, 12.213], [9.809, 3.39, 15.084], [6.002, 1.028, 14.677], [0.868, 6.426, 6.019], [4.192, 5.497, 11.148], [1.425, 3.586, 6.2], [3.498, 0.993, 8.541], [4.831, 1.484, 5.845], [4.603, 10.494, 7.911], [6.895, 0.706, 9.134], [6.742, 6.724, 6.828], [9.913, 8.779, 6.76], [4.023, 2.496, 8.143], [3.284, 0.112, 9.921], [2.201, 4.044, 12.106], [7.961, 2.268, 11.126], [8.037, 4.904, 11.464], [6.857, 8.356, 7.071], [4.125, 7.81, 9.968], [0.19, 6.18, 12.355], [9.776, 3.754, 9.725], [6.428, 6.802, 10.739], [1.055, 6.288, 7.637], [3.616, 4.793, 12.476], [7.928, 6.529, 11.231], [1.317, 7.613, 8.527], [8.745, 9.11, 11.944], [0.813, 2.128, 5.796], [9.211, 6.838, 10.282], [2.126, 0.716, 7.689], [5.509, 1.01, 13.08], [3.103, 1.63, 12.097], [6.137, 9.443, 6.075], [7.156, 3.444, 9.254], [1.33, 7.258, 10.098], [3.974, 9.306, 10.688], [0.597, 1.894, 12.521], [3.539, 5.706, 13.766], [5.452, 5.758, 7.198], [6.725, 2.041, 10.006], [3.242, 7.932, 6.407], [4.287, 6.706, 6.591], [5.568, 9.696, 10.837], [4.372, 2.923, 6.6], [5.309, 5.519, 8.805], [1.782, 2.524, 11.676], [8.604, 10.228, 13.05], [2.964, 0.742, 19.256], [10.076, 2.101, 16.646], [2.764, 2.742, 22.232], [4.514, 4.156, 22.717], [4.25, 5.14, 18.807], [1.21, -0.28, 18.537], [4.514, 9.404, 22.731], [6.268, 5.268, 22.437], [9.711, 2.795, 20.16], [9.763, 2.738, 22.236], [1.014, 4.154, 22.717], [3.004, 7.923, 20.157], [2.446, 6.079, 19.571], [2.764, 0.016, 22.435], [9.61, 8.009, 20.086], [4.513, 8.03, 24.203], [2.247, 7.664, 16.503], [8.01, 2.781, 24.19], [6.318, 8.064, 20.099], [10.059, 0.805, 14.976], [9.765, 1.488, 23.819], [2.763, 7.99, 22.247], [4.51, 2.784, 24.188], [1.015, 9.402, 22.731], [6.635, 9.059, 18.373], [0.628, 1.402, 19.87], [1.233, 1.285, 17.169], [1.037, 5.055, 18.563], [4.422, 3.609, 20.528], [8.016, 4.154, 22.721], [1.014, 5.588, 24.248], [4.845, 6.721, 19.875], [4.514, 0.345, 24.248], [6.261, 2.744, 22.233], [6.262, 7.992, 22.248], [0.955, 3.95, 20.529], [8.171, 1.551, 20.323], [1.015, 0.344, 24.249], [1.017, 2.783, 24.188], [4.798, 1.712, 15.502], [2.764, 6.735, 23.827], [3.918, 6.037, 17.1], [8.02, 5.588, 24.251], [9.764, 0.011, 22.44], [6.266, 0.016, 22.437], [1.116, 8.91, 20.476], [9.993, 3.606, 18.205], [7.342, 1.967, 14.742], [2.768, 8.665, 18.334], [9.765, 5.266, 22.433], [9.762, 7.988, 22.246], [4.514, 5.589, 24.247], [6.37, 2.892, 20.045], [8.013, 9.402, 22.733], [6.264, 1.492, 23.818], [10.311, 6.541, 18.936], [2.53, 2.425, 20.055], [6.088, 1.295, 18.953], [2.716, 3.676, 18.43], [2.765, 1.493, 23.817], [4.552, 9.16, 20.639], [2.763, 5.268, 22.432], [0.882, 9.117, 16.836], [7.949, 9.325, 20.672], [7.797, 0.146, 18.969], [8.014, 0.343, 24.253], [9.766, 6.734, 23.827], [1.014, 8.03, 24.203], [6.266, 6.737, 23.828], [3.459, 8.709, 15.455], [8.009, 8.028, 24.204], [7.901, 6.913, 19.791], [8.848, 9.136, 15.802], [8.084, 5.464, 17.681], [8.101, 9.388, 10.475], [8.969, 6.459, 15.286], [5.128, 8.049, 13.713], [6.308, 10.01, 15.135], [1.245, 5.62, 16.624], [9.655, 9.517, 18.781], [0.174, 5.807, 14.515], [4.589, -0.115, 17.338], [3.472, 3.842, 15.659], [8.623, 1.055, 17.401], [1.681, 10.002, 13.772], [8.047, 7.648, 12.45], [6.016, 4.192, 18.505], [9.087, 1.942, 13.618], [8.047, 4.043, 20.546], [1.04, 7.593, 14.749]]}, "run_times": ["melt and quench of 2 cells with the learned potential PET-MAD, 64 runs (162 atoms): 1,970 to 12,846 s each on 4 vCPUs (AMD EPYC, Intel Xeon).", "r²SCAN relaxation, 128 runs (162 atoms): 371 to 2,532 s each on 16 vCPUs (AMD EPYC, Intel Xeon).", "HSE06 single point, 4 runs (162 atoms): 584 to 1,464 s each on 16 vCPUs (AMD EPYC, Intel Xeon)."]}